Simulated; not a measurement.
{"formula": "Zr2Pd3Si4", "space_group": "Cmce", "property": "plasma frequency and Fermi velocity", "method": {"name": "r²SCAN", "program": "The DFT code and BoltzTraP2 26.3.1", "known_error": "In our tests on 28 metals, its plasma frequencies missed the measured ones by 13% in the median and were mostly too high, most of all in the magnets Fe and FeSn, at 1.7 and 2.6 times the measured."}, "notes": ["BoltzTraP2 interpolated the bands from 910 irreducible k-points. The sums over the Fermi surface are at 300 K, without spin–orbit coupling. The plasma frequency is Drude's, unscreened. All electrons are taken to have one mean free path λ, which isn't calculated. Correlations that make electrons heavier are left out."], "structure": {"cell": {"a": 5.457, "b": 14.404, "c": 7.107}, "sites": [["Zr", "8f", 0, 0.0987, 0.4033], ["Pd", "4a", 0, 0, 0], ["Pd", "8e", 0.25, 0.2717, 0.25], ["Si", "8e", 0.25, 0.4384, 0.25], ["Si", "8f", 0, 0.1774, 0.0283]], "relaxed_in": "r²SCAN", "starting_structure": "a calculated one from the Alexandria database"}, "values": {"plasma_frequency_eV": 3.04, "rms_fermi_velocity_1e5_m_per_s": 3.85, "resistivity_times_mean_free_path_1e-16_ohm_m2": 22.4, "lowest_plasma_frequency_eV": 2.36, "highest_plasma_frequency_eV": 3.48, "resistivity_times_mean_free_path_along_best_axis_1e-16_ohm_m2": 16.6, "resistivity_times_mean_free_path_along_worst_axis_1e-16_ohm_m2": 37.4}, "ground_state": {"method": "r²SCAN", "program": "dft", "energy_above_hull_meV_per_atom": 56, "magnetic_order": "none"}, "notes_on_the_results": {"notes": ["The plasma frequency is 3.48 eV along a, 3.17 along c and 2.36 along b, with a root mean square of 3.04. On their own k-mesh, these sums have 0.37 states per eV and atom at the Fermi level.", "The resistivity times λ is 16.6 × 10⁻¹⁶ Ω m² along a, 21.2 along c and 37.4 along b, with a harmonic mean of 22.4."]}, "run_times": {"this_property": ["r²SCAN single point with band energies, 7 runs (18 atoms, 160 k-points): from 13 s (bands at 70 k-points) to 53 s (bands at 910 k-points) on 16 vCPUs, summing to 3.4 min.", "BoltzTraP2, band interpolation and Boltzmann transport, 4 runs (18 atoms, 7 bands): from 3 s (70 irreducible k-points) to 7 s (910 irreducible k-points) on 4 vCPUs (AMD EPYC), summing to 18 s.", "Together these used 55 vCPU-minutes."]}}